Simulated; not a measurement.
{"formula": "Ca2MgAsP", "space_group": "Cmc2_1", "property": "relaxed structure and formation energy", "method": {"name": "r²SCAN", "program": "dft", "known_error": "On compounds other than oxides and halides in our tests, it missed measured formation enthalpies by 0.06 eV per atom and volumes by 1.6% on average. Its competing phases and elements may have used one too. Put on one zero, their energies agreed within 0.13 meV per atom in nine of ten, but about one magnetic run in fifty ended in another state."}, "notes": ["A learned potential took the relaxation's first steps, and DFT finished it. No distortion of lower symmetry was looked for, except any that an order of spins or orbitals brings, so the crystal may be unstable against one.", "The hull is built from a list of measured and predicted phases of these elements, in the same method. Most of those were relaxed by a learned potential and then loosely by DFT, which in a few left the potential's cell as it was.", "A label such as Ca1 counts that element's sites, in the structure's order.", "The gap in r²SCAN is typically 20 to 30% too narrow, by our tests."], "values": {"formation_energy_eV_per_atom": -1.251, "energy_above_hull_meV_per_atom": 11, "cohesive_energy_eV_per_atom": 3.68, "band_gap_eV": 1.63, "gap_is_direct": false, "least_direct_gap_eV": 1.9, "density_g_per_cm3": 2.88, "volume_Å3_per_atom": 24.3, "magnetic_order": "none", "dimensions_of_bonding": 3, "is_polar": true, "nearest_neighbours_Å": {"Mg–As": 2.58, "Mg–P": 2.63, "Ca–As": 2.92}, "neighbours": {"Ca1": "1 As at 2.92 Å and 4 P (2 at 2.98 and 2 at 3.00 Å) [CaAsP₄ square pyramid; 1 more As at 3.82 Å]", "Ca2": "3 As (2 at 2.98 and 1 at 3.03 Å) and 2 P at 3.11 Å [CaAs₃P₂ square pyramid]", "Mg": "2 As at 2.58 Å and 2 P at 2.63 and 2.70 Å [MgAs₂P₂ tetrahedron, angles 98 to 112°]", "As": "2 Mg at 2.58 Å (111° apart) and 4 Ca (1 at 2.92, 2 at 2.98 and 1 at 3.03 Å)", "P": "2 Mg at 2.63 and 2.70 Å (125° apart) and 6 Ca (2 at 2.98, 2 at 3.00 and 2 at 3.11 Å)"}, "shortest_distances_of_other_pairs_Å": {"Ca–Mg": 3.17, "Ca–Ca": 3.53}, "lowest_mixture_of_other_formulas": [{"formula": "Ca3As2", "space_group": "Pnma", "share_of_atoms": 0.5, "formation_energy_eV_per_atom": -1.376, "structure_is_from": "our own calculations"}, {"formula": "CaMg2P2", "space_group": "P-3m1", "share_of_atoms": 0.5, "formation_energy_eV_per_atom": -1.145, "structure_is_by_analogy": true}], "energy_above_that_mixture_meV_per_atom": 10}, "structure": {"cell": {"a": 4.247, "b": 16.158, "c": 7.083}, "sites": [["Ca", "4a", 0, 0.033, 0], ["Ca", "4a", 0, 0.1985, 0.3265], ["Mg", "4a", 0, 0.4036, 0.1537], ["As", "4a", 0, 0.1766, 0.7508], ["P", "4a", 0, 0.4411, 0.7929]], "relaxed_in": "r²SCAN", "before_relaxation": {"source": "a calculated one from the Open Quantum Materials Database", "space_group": "Cmc2_1", "cell": {"a": 4.261, "b": 16.224, "c": 7.082}, "sites": [["Ca", "4a", 0, 0.0325, 0], ["Ca", "4a", 0, 0.1976, 0.3264], ["Mg", "4a", 0, 0.4031, 0.1554], ["As", "4a", 0, 0.1778, 0.7541], ["P", "4a", 0, 0.4409, 0.7928]]}}, "notes_on_the_results": {"notes": ["Through its 1 As and 4 P, Ca1 shares edges with 6 Ca and 4 Mg, and corners with 11 Ca (Ca–As/P–Ca 115 to 144°) and 2 Mg. Through its 3 As and 2 P, Ca2 shares edges with 4 Ca and 3 Mg, and corners with 11 Ca (Ca–As/P–Ca 96 to 144°) and 4 Mg. Through its 2 As and 2 P, Mg shares edges with 7 Ca, and corners with 6 Ca and 4 Mg (Mg–As/P–Mg 111 to 125°).", "The formation energy is relative to fcc Ca, hcp Mg, black As (not its usual form) and black P (measured enthalpies usually start from red P or else from white P, which lies higher).", "The crystal lies 11 meV per atom above another structure of this formula, one from OQMD in space group Cmc2_1 too but with its atoms arranged differently. That structure has a formation energy of −1.262 eV per atom and 24.5 Å³ per atom, and is listed with 10 atoms in its primitive cell. On its own mesh of k-points, that structure's gap is 1.8 eV in r²SCAN.", "No moments survive from a start with parallel spins.", "The band gap is indirect, from Γ to the zone-boundary point k = (0, 1, 0). The least direct gap lies at a point near k = (0, 0.59, 0). Here k is in the reciprocal axes of the conventional cell."]}, "run_times": {"relaxation_and_ground_state": ["The learned potential PET-MAD, first guess at the structure, which DFT may not use (10 atoms): 10 s on 4 vCPUs (Intel Xeon).", "r²SCAN single point, 2 runs (10 atoms): 21 s (162 k-points) and 26 s (48 k-points, spin-polarised) on 4 vCPUs (AMD EPYC).", "r²SCAN relaxation (10 atoms, 48 k-points, 5 steps): 24 s on 4 vCPUs (AMD EPYC).", "r²SCAN single point with band energies, 2 runs (10 atoms, 48 k-points): 11 s (bands at 15 k-points) and 25 s (bands at 67 k-points) on 4 vCPUs (AMD EPYC).", "Together these used 7.8 vCPU-minutes."]}}